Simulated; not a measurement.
{"formula": "LuAgSn", "space_group": "P-62m", "property": "electron–phonon coupling and superconductivity", "method": {"name": "Harmonic phonons and their coupling to the electrons by linear response in PBEsol, with spin–orbit coupling, and then the isotropic Eliashberg equations, with an assumed μ* of 0.13, the conventional value (arXiv:cond-mat/9604124), which we take at the phonons' root mean square energy", "program": "dft", "known_error": "In our tests on 11 heavy superconductors it gave 0.4 to 3.4 times the measured transition temperatures, and typically 0.8 times."}, "notes": ["The mesh of phonons stands for a supercell 13 Å wide. The electrons' smearing of 0.4 eV, with which the phonons were calculated, can hide a weak charge-density wave. For the sums over the Fermi surface, the phonons and their coupling were interpolated onto a much denser mesh.", "With an eighth of the points on the mesh for the Fermi surface, λ comes out within 1%. The full mesh's density of states is within 3% of the converged one. The phonons' own mesh wasn't refined. At q = (0, 0, 0.5) and q = (0.5, 0, 0.5) in the reciprocal axes of the cell that is given, where a distortion would double the primitive cell, the phonons are merely interpolated, so an instability there could be missed.", "A transition temperature of zero means that none was found down to 0.1 K.", "It's in PBEsol since we don't run r²SCAN's linear response with spin–orbit coupling.", "The remaining notes are on the crystal's structure and ground state.", "A real form can lie above another if it is made at high pressure or temperature. DFT can also misrank two forms, as r²SCAN puts rutile above anatase, and hcp Co above bcc."], "caution": "Some of these results are doubtful; see the notes after them.", "values": {"electron_phonon_coupling_lambda": 0.12, "lambda_by_the_element_that_moves": {"Lu": 0.05, "Ag": 0.04, "Sn": 0.04}, "three_lowest_branches_share_of_lambda_percent": 21, "most_strongly_coupled_share_of_the_zone_that_gives_half_of_lambda_percent": 13, "superconducting_temperature_K": 0.0, "superconducting_temperature_at_other_mu_star_K": {"0.10": 0, "0.16": 0}, "superconducting_temperature_anisotropic_K": 0.0, "sommerfeld_coefficient_with_phonon_enhancement_mJ_per_K2_per_mol_of_formula_units": 1.2, "states_of_both_spins_at_fermi_level_per_eV_per_atom": 0.15, "plasma_energy_eV": 2.0, "root_mean_square_fermi_speed_1e6_m_per_s": 0.47, "coupling_weighted_logarithmic_mean_phonon_energy_meV": 10, "coupling_weighted_root_mean_square_phonon_energy_meV": 13, "lambda_times_mean_square_phonon_energy_meV2": 19, "phonon_energy_below_which_half_of_lambda_lies_meV": 11, "highest_phonon_energy_meV": 24}, "structure": {"cell": {"a": 7.272, "c": 4.426}, "sites": [["Lu", "3f", 0.4312, 0, 0], ["Ag", "3g", 0.7535, 0, 0.5], ["Sn", "1a", 0, 0, 0], ["Sn", "2d", "1/3", "2/3", 0.5]], "relaxed_in": "r²SCAN", "starting_structure": "a calculated one from the Materials Project"}, "ground_state": {"method": "r²SCAN", "program": "dft", "energy_above_hull_meV_per_atom": 15, "magnetic_order": "none"}, "notes_on_the_results": {"notes": ["The values aren't for the structure given, but for the one to which it relaxes again in PBEsol without spin–orbit coupling, where its volume is 3.2% smaller.", "The remaining notes are on the crystal's structure and ground state.", "The crystal lies 15 meV per atom above another structure of this formula, one from the Materials Project in space group P6_3mc."]}, "run_times": {"this_property": ["PBEsol single point, 2 runs (9 atoms): 8 s (80 k-points) and 63 s (539 k-points) on 4 vCPUs.", "PBEsol relaxation (9 atoms, 225 k-points, 6 steps): 13 s on 4 vCPUs (AMD EPYC).", "PBEsol+SOC DFPT electron–phonon coupling with its ground state, Boltzmann resistivity and Eliashberg equations (9 atoms, 324 k-points, 12-point q-mesh, 6,144-point fine k- and q-mesh): 98 min on 60 vCPUs (Intel Xeon).", "Together these used 99 vCPU-hours."]}}